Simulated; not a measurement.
{"formula": "YSc4O", "space_group": "Cmcm", "property": "phonon-limited electrical resistivity", "method": {"name": "Harmonic phonons and their coupling to the electrons by linear response in r²SCAN, without spin–orbit coupling, and then the Boltzmann equation, whose result our own script scales to the converged plasma energy", "program": "dft", "known_error": "In our tests it gave 0.35 to 1.6 times the measured resistivities of 37 compounds, and typically 0.85 times."}, "notes": ["The mesh of phonons stands for a supercell 13 Å wide. The electrons' smearing of 0.4 eV, with which the phonons were calculated, can hide a weak charge-density wave. For the sums over the Fermi surface, the phonons and their coupling were interpolated onto a much denser mesh.", "The resistivity that is given without an axis is the inverse of the conductivity's mean over directions, the mean free path is a mean too, and the plasma energy a root mean square.", "The mean free path isn't scaled to the converged plasma energy, and its convergence with the mesh for the Fermi surface wasn't checked. With an eighth of the points on the mesh for the Fermi surface, the resistivity comes out within 1%, and the wire's differs by under 1%. The full mesh's density of states is within 3% of the converged one. The phonons' own mesh wasn't refined. At q = (0, 0, 0.5), q = (0, 1, 0), q = (0.5, 0.5, 0) and q = (0.5, 0.5, 0.5) in the reciprocal axes of the cell that is given, where a distortion would double the primitive cell, the phonons are merely interpolated, so an instability there could be missed.", "Spin fluctuations are left out, and if they are strong here they would add to the resistivity.", "In our tests on 20 superconductors, λ in r²SCAN was typically 1.5 times the value inferred from experiment."], "caution": "Some of these results are doubtful; see the notes after them.", "values": {"resistivity_300K_microohm_cm": 110, "resistivity_by_axis_300K_microohm_cm": {"a": 150, "b": 150, "c": 75}, "resistivity_rise_300K_percent_per_K": 0.36, "resistivity_77K_microohm_cm": 18, "resistivity_of_8nm_wire_along_best_of_three_axes_300K_microohm_cm": 87, "current_weighted_mean_free_path_300K_nm": 2.2, "drude_lifetime_300K_fs": 8.5, "electronic_thermal_conductivity_by_wiedemann_franz_300K_W_per_m_K": 6.5, "plasma_energy_eV": 2.3, "plasma_energy_by_axis_eV": {"a": 2.0, "b": 1.9, "c": 2.8}, "root_mean_square_fermi_speed_1e6_m_per_s": 0.22, "states_of_both_spins_at_fermi_level_per_eV_per_atom": 0.84, "electron_phonon_coupling_lambda": 0.45, "transport_electron_phonon_coupling": 0.5, "phonon_energy_below_which_half_of_the_transport_coupling_lies_meV": 16, "phonon_energy_below_which_half_of_the_resistivity_at_77K_lies_meV": 12}, "structure": {"cell": {"a": 5.043, "b": 15.611, "c": 6.402}, "sites": [["Y", "4c", 0, 0.2071, 0.25], ["Sc", "4c", 0, 0.803, 0.25], ["Sc", "4c", 0, 0.9956, 0.25], ["Sc", "8f", 0, 0.4032, 0.003], ["O", "4c", 0, 0.5017, 0.25]], "relaxed_in": "r²SCAN", "starting_structure": "a calculated one from the Alexandria database"}, "ground_state": {"method": "r²SCAN", "program": "dft", "energy_above_hull_meV_per_atom": 134, "magnetic_order": "none"}, "notes_on_the_results": {"notes": ["The density of states is averaged over much less than 0.1 eV, and a mean over that range differs from it.", "In μΩ cm, the resistivity is 1207 times the transport coupling, λ_tr, over the square of the plasma energy in eV, times 0.95 for how fully 300 K excites the phonons, and times 0.99 for the rest: the current favours the states that scatter least, and the bands change within kT of the Fermi level. The rise with temperature and the value at 77 K are by Ziman's formula, which at 77 K lay 10 to 80% above the full Boltzmann equation in our tests.", "The mean free path is so short that a real crystal's resistivity would begin to saturate, below the value given. The wire is a square one along c, the best of three directions at right angles, whose walls scatter every electron diffusely. Wires in other directions may differ: in our two tests on cubic metals, they gave up to 7% more in NiAl, and about twice as much in ReO₃."]}, "run_times": {"this_property": ["r²SCAN single point, 2 runs (12 atoms): 8 s (48 k-points) and 32 s (420 k-points) on 4 vCPUs (Intel Xeon).", "r²SCAN relaxation (12 atoms, 162 k-points, 3 steps): 8 s on 16 vCPUs (AMD EPYC).", "r²SCAN DFPT electron–phonon coupling with its ground state, Boltzmann resistivity and Eliashberg equations (12 atoms, 162 k-points, 6-point q-mesh, 3,072-point fine k- and q-mesh): 77 min on 60 vCPUs (Intel Xeon).", "Together these used 77 vCPU-hours."]}}